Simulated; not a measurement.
{"film": "amorphous Y₂Si₂O₇", "guest": "Ti", "charge": "0", "method": "Plane-wave PAW DFT in our DFT code, at Γ, in fixed periodic cells with one added atom of the guest. Many starts were proposed by a learned potential, and r²SCAN found every structure here, with a cutoff of 330 eV, coarse grids and a held total spin. Energies are single points at those structures, with a free spin and the program's search for lower electronic states, in r²SCAN, r²SCAN+rVV10 and PBEsol at 570 eV, and in HSE06 and DD-PBE0 at 510 eV. (The cutoffs are smooth, and the program's warnings quote their upper ends, 10% higher.) Another method may prefer another site, spin or path than r²SCAN's. DD-PBE0 is PBE0 with 1/ε∞ of exact exchange, here 0.32. A full shell with a wide gap was tested for a magnetic state only in r²SCAN. There is no spin–orbit coupling, and no thermal or zero-point term. A cell's highest filled and lowest empty Kohn–Sham levels are given where they lie at the guest, shifted for its images, which can put them outside the gap.", "cells": "The film is modelled by 5 periodic cells, with no surface, which were chosen from 8 for a low energy and a wide gap. They were quenched from the melt, with springs to keep hot anions from pairing: 5 by the learned potential NEP89, under 1 GPa, at a median of about 9 K/ps. The learned potential PET-MAD-S 1.6 then annealed each briefly and kept whichever of 210 or more local disturbances lowered it, and r²SCAN+rVV10 relaxed it to zero stress. This record uses 2 of them.", "check_against_measurements": "This film and charge haven't been checked. In the method's main check, which it missed, singly charged ions' barriers in SiO₂ and As₂Se₃ were about a quarter too low. Six looser comparisons were from 56% too low to 31% too high, and four disputed or doubtful measurements were missed by factors of 2 to 9.", "known_errors": "Cells' barriers scatter by a median 21% of their mean. A missed chain leaves a barrier too high, and a missed site too low. Searched twice as hard from another seed, 11 barriers under 2.8 eV moved by a mean of 7% (37% at worst). Higher ones are usually too high: 11 moved by a mean of 12% (39% at worst), mostly downwards. The RPA, at r²SCAN's structures, differed from 113 full shells' barriers by a mean of 4%, and VASP's r²SCAN from 14 barriers by 1%. In cells four times as large, 9 barriers at charge +1 moved by a mean of 1.4%, and 3 other saddles weren't found again. Real films have rarer and deeper traps, and other defects, than a few small cells do.", "film_alone": {"atoms_in_a_cell": {"O": 70, "Si": 20, "Y": 20}, "density_g_per_cm3": 4.04, "r²SCAN_permittivity_at_Γ_as_a_median_of_three_cells": {"static": 10.99, "optical": 3.09}, "gap_at_Γ_eV": {"r²SCAN": 4.9, "r²SCAN+rVV10": 4.79, "PBEsol": 4.26, "HSE06": 6.02, "DD-PBE0": 7.46}}, "definitions": "A cell's barrier is the highest top on the lowest chain of hops found that takes the guest from its lowest site to a site at least 10 Å away, and counts from the lowest site. The search, in r²SCAN, pulled the guest from the low sites in many directions, ran elastic bands between some of them, converged the saddles that mattered, and relaxed to both sides of each. The other methods were run only at the first site and r²SCAN's one or two highest tops, so they can miss their own highest. It's that atom's own barrier, with no field and no other defect. The charge is the whole cell's, and the barrier has no correction for its images. The film's strain energy is that of its atoms as they stand, with the guest taken away, over the untouched film. Its lasting change compares the last site with the first, each emptied and relaxed. Two of the film's atoms count as bonded up to 0.33 Å over their covalent radii's sum, unless both are Si, Ge, B or P and they share two or more N, O or C neighbours. A bond is listed as broken or made only if their distance also changes by over 0.5 Å, and a metal's contacts with metals, Si or Ge aren't listed.", "this_charge's_mean_energy_over_the_stablest_at_mid-gap_eV": {"r²SCAN": 4.22, "HSE06": 5.12}, "mean_barrier_eV": {"r²SCAN": 3.01, "r²SCAN+rVV10": 3.0, "PBEsol": 2.92, "HSE06": 2.93, "DD-PBE0": 2.96}, "methods_spread_percent_of_r²SCAN's": 3, "methods_agree_on_the_cells'_order": true, "rates": {"about": "log₁₀ of the rate a second of such a move, from each method's mean barrier, with an assumed prefactor of 10¹³ a second, no field, and the film and the charge unchanged. An error of 0.2 eV is 1.5 powers of ten at 400 °C.", "100 °C": {"r²SCAN": -27.7, "r²SCAN+rVV10": -27.5, "PBEsol": -26.4, "HSE06": -26.6, "DD-PBE0": -27.0, "r²SCAN's_slowest_and_fastest_cells": [-28.7, -26.5]}, "400 °C": {"r²SCAN": -9.5, "r²SCAN+rVV10": -9.5, "PBEsol": -8.9, "HSE06": -8.9, "DD-PBE0": -9.2, "r²SCAN's_slowest_and_fastest_cells": [-10.1, -8.9]}}, "by_cell": {"cell 1": {"search": "11 paths that a learned potential proposed, 804 pulls (19 of them drawing together atoms of the film that had lost a bond) and 25 bands met 326 sites and 75 converged saddles, in 31,643 force calls, of which the last 4,186 gained little or nothing.", "barrier_eV": {"r²SCAN": 3.09, "r²SCAN+rVV10": 3.07, "PBEsol": 3.11, "HSE06": 3.02, "DD-PBE0": 3.0}, "r²SCAN": {"lowest_site": {"film's_bonds_changed": {"broken": {"Y–O": 10, "Si–O": 1}, "made": {"Y–O": 9}}, "neighbours_Å": "O 1.94, O 2.10, O 2.20, O 2.43, Si 2.48", "guest's_Bader_charge_e": 1.52, "cell's_moment_μB": 2.0, "guest's_Hirshfeld_moment_μB": 1.38, "highest_filled_level": {"over_the_film's_valence_edge_eV": 4.02, "share_on_the_guest": 0.68}, "film's_strain_energy_eV": 6.84, "atoms_within_3.6_Å_of_the_guest_xyz": "O 1.85 -0.54 -0.25; O -0.20 -1.12 1.77; O -2.12 0.51 -0.32; O -0.03 0.38 -2.40; Si 0.87 2.06 1.06; Si -0.61 -2.66 1.78; Si -3.11 0.76 0.93; Y -1.18 0.43 3.13; Y 2.25 -1.00 -2.33; Si 0.87 1.62 -2.95; O -0.17 3.35 1.06; O 0.33 -3.44 0.69; O 2.31 2.69 0.54; O -2.96 -0.41 2.00"}, "highest_top": {"distance_from_the_lowest_site_Å": 8.7, "film's_bonds_changed_since_then": {"broken": {"Y–O": 10}, "made": {"Y–O": 10}}, "neighbours_Å": "O 2.06, O 2.07, O 2.22, O 2.38, O 2.41, O 2.53, O 2.79, Y 2.84", "guest's_Bader_charge_e": 1.59, "cell's_moment_μB": 2.0, "guest's_Hirshfeld_moment_μB": 1.61, "highest_filled_level": {"over_the_film's_valence_edge_eV": 3.16, "share_on_the_guest": 0.8}, "lowest_empty_level": {"over_the_film's_valence_edge_eV": 4.59, "share_on_the_guest": 0.67}, "film's_strain_energy_eV": 9.29, "atoms_within_3.6_Å_of_the_guest_xyz": "O -1.11 0.81 -1.53; O -0.29 1.58 1.31; O 1.64 0.07 -1.50; O -0.57 -1.67 -1.60; O 0.81 -1.85 1.31; O 1.93 0.37 1.60; O -2.55 0.22 1.10; Y 1.41 -2.31 -0.88; Si -1.12 -0.44 -2.59; Si 1.01 1.58 2.29; Si 2.08 -1.17 2.14; Y -2.38 2.24 -0.13; O -2.89 -2.00 -0.15"}, "hops": [{"top_eV": 2.01, "neighbours_at_the_top_Å": "O 1.81, O 1.90, Si 2.51, O 2.80", "next_site_eV": 1.29, "neighbours_there_Å": "O 1.85, O 2.03, O 2.16, Si 2.49, O 2.68, Y 3.25", "guest_moves_Å": 2.4, "film's_largest_move_Å": 1.3, "lesser_sites_passed": 2}, {"top_eV": 2.59, "top_is": "the highest point of a pull or a band, as no saddle converged", "neighbours_at_the_top_Å": "O 1.87, O 2.09, O 2.16, Si 2.35, O 2.48", "next_site_eV": 1.61, "neighbours_there_Å": "O 1.87, O 2.04, O 2.19, Si 2.47, O 2.58, Y 3.16", "guest_moves_Å": 0.1, "film's_largest_move_Å": 1.0}, {"top_eV": 2.95, "neighbours_at_the_top_Å": "O 2.01, O 2.01, O 2.20, O 2.32, Si 2.37, O 2.56, Y 2.77, Y 3.00", "next_site_eV": 1.45, "neighbours_there_Å": "O 2.04, O 2.14, O 2.14, O 2.17, O 2.32, Si 2.57", "guest_moves_Å": 1.8, "film's_largest_move_Å": 1.2, "lesser_sites_passed": 3}, {"top_eV": 2.88, "top_is": "the highest point of a pull or a band, as no saddle converged", "neighbours_at_the_top_Å": "O 1.95, O 2.03, O 2.22, O 2.38, Si 2.60, O 2.63, Y 2.73", "next_site_eV": 0.48, "neighbours_there_Å": "O 2.04, O 2.04, O 2.06, O 2.22, Si 3.07", "guest_moves_Å": 3.2, "film's_largest_move_Å": 2.7, "lesser_sites_passed": 3}, {"top_eV": 2.86, "neighbours_at_the_top_Å": "O 2.05, O 2.06, O 2.13, O 2.18, O 2.29, O 2.85", "next_site_eV": 1.93, "neighbours_there_Å": "O 2.08, O 2.10, O 2.13, O 2.20, O 2.21, O 2.31", "guest_moves_Å": 5.2, "film's_largest_move_Å": 2.5, "lesser_sites_passed": 3}, {"top_eV": 3.09, "neighbours_at_the_top_Å": "O 2.06, O 2.07, O 2.22, O 2.38, O 2.41, O 2.53, O 2.79, Y 2.84", "next_site_eV": 2.67, "neighbours_there_Å": "O 2.08, O 2.14, O 2.17, O 2.21, O 2.34, O 2.46", "guest_moves_Å": 4.6, "film's_largest_move_Å": 2.5, "lesser_sites_passed": 9}], "film's_bonds_changed_at_the_end": {"broken": {"Y–O": 13}, "made": {"Y–O": 12}}, "lasting_change_in_the_film_eV": 1.2}}, "cell 2": {"search": "4 paths that a learned potential proposed, 813 pulls (56 of them drawing together atoms of the film that had lost a bond) and 12 bands met 356 sites and 66 converged saddles, in 32,103 force calls, of which the last 5,667 gained little or nothing.", "barrier_eV": {"r²SCAN": 2.92, "r²SCAN+rVV10": 2.92, "PBEsol": 2.73, "HSE06": 2.84, "DD-PBE0": 2.91}, "r²SCAN": {"lowest_site": {"film's_bonds_changed": {"broken": {"Y–O": 7, "Si–O": 2}, "made": {"Y–O": 8}}, "neighbours_Å": "O 2.00, O 2.04, O 2.14, O 2.25, O 2.27, Si 2.52", "guest's_Bader_charge_e": 1.68, "cell's_moment_μB": 2.0, "guest's_Hirshfeld_moment_μB": 1.25, "highest_filled_level": {"over_the_film's_valence_edge_eV": 3.09, "share_on_the_guest": 0.46}, "lowest_empty_level": {"over_the_film's_valence_edge_eV": 4.47, "share_on_the_guest": 0.21}, "film's_strain_energy_eV": 8.47, "atoms_within_3.6_Å_of_the_guest_xyz": "O -0.83 -0.81 1.63; O -0.54 -1.56 -1.19; O 0.65 0.92 -1.82; O -0.22 2.23 0.08; O -2.19 0.57 -0.13; Si 2.32 -0.54 0.84; Si -1.87 2.14 -0.19; Si 0.89 2.43 -1.22; Si 0.68 -2.70 -1.28; Y -2.69 -1.64 0.20; O 2.00 -1.97 -1.87; O 0.94 -3.32 0.20; O 2.82 0.56 1.96; Y 0.17 -2.64 2.35; O 2.40 2.54 -0.70"}, "highest_top": {"distance_from_the_lowest_site_Å": 6.7, "film's_bonds_changed_since_then": {"broken": {"Y–O": 11, "Si–O": 1}, "made": {"Y–O": 10, "Si–O": 3}}, "neighbours_Å": "O 2.07, O 2.13, O 2.15, O 2.20, O 2.29, O 2.77, O 2.84", "guest's_Bader_charge_e": 1.58, "cell's_moment_μB": 2.0, "guest's_Hirshfeld_moment_μB": 1.59, "highest_filled_level": {"over_the_film's_valence_edge_eV": 2.93, "share_on_the_guest": 0.71}, "lowest_empty_level": {"over_the_film's_valence_edge_eV": 4.23, "share_on_the_guest": 0.67}, "film's_strain_energy_eV": 8.92, "atoms_within_3.6_Å_of_the_guest_xyz": "O -1.79 0.61 0.83; O 1.88 0.28 -0.96; O 1.12 -1.43 1.14; O -0.34 2.15 -0.32; O -1.71 0.25 -1.51; Si -1.96 1.63 -0.57; O 1.21 1.68 1.84; O -0.14 -1.35 -2.50; Si 0.76 2.78 0.78; Si 0.40 -1.77 2.60; Si -1.17 -0.15 -2.99; Y 2.30 -2.10 -0.91; Si 2.47 1.75 -1.33; Y -2.84 -0.95 1.88; Y 2.74 0.06 2.26; O 2.04 2.93 -0.27"}, "hops": [{"top_eV": 1.87, "neighbours_at_the_top_Å": "O 1.96, O 2.00, Si 2.44, O 2.54, O 2.58", "next_site_eV": 1.21, "neighbours_there_Å": "O 1.98, O 2.11, O 2.12, O 2.25, Si 2.45, O 2.63", "guest_moves_Å": 2.2, "film's_largest_move_Å": 1.1, "lesser_sites_passed": 2}, {"top_eV": 2.31, "neighbours_at_the_top_Å": "O 2.12, O 2.15, O 2.18, O 2.32, Si 2.37, O 2.81", "next_site_eV": 1.63, "neighbours_there_Å": "O 1.84, O 2.12, O 2.14, O 2.18, O 2.63, O 2.72", "guest_moves_Å": 2.5, "film's_largest_move_Å": 2.1, "lesser_sites_passed": 4}, {"top_eV": 2.63, "neighbours_at_the_top_Å": "O 1.86, O 2.16, O 2.18, O 2.54, O 2.85", "next_site_eV": 2.1, "neighbours_there_Å": "O 1.88, O 2.16, O 2.26, O 2.28, O 2.30", "guest_moves_Å": 2.2, "film's_largest_move_Å": 0.6, "lesser_sites_passed": 1}, {"top_eV": 2.9, "neighbours_at_the_top_Å": "O 1.82, O 2.22, O 2.24, O 2.48, O 2.54, O 2.66", "next_site_eV": 2.36, "neighbours_there_Å": "O 1.97, O 2.12, O 2.16, O 2.21, O 2.25", "guest_moves_Å": 1.9, "film's_largest_move_Å": 2.5, "lesser_sites_passed": 2}, {"top_eV": 2.92, "neighbours_at_the_top_Å": "O 2.07, O 2.13, O 2.15, O 2.20, O 2.29, O 2.77, O 2.84", "next_site_eV": 1.94, "neighbours_there_Å": "O 1.96, O 1.97, O 2.00, O 2.11", "guest_moves_Å": 3.6, "film's_largest_move_Å": 1.7, "lesser_sites_passed": 6}, {"top_eV": 2.77, "neighbours_at_the_top_Å": "O 1.98, O 2.03, O 2.15, O 2.33, O 2.48, O 2.78", "next_site_eV": 0.89, "neighbours_there_Å": "O 2.04, O 2.08, O 2.12, O 2.16, O 2.38, O 2.56", "guest_moves_Å": 3.0, "film's_largest_move_Å": 1.0, "lesser_sites_passed": 1}], "film's_bonds_changed_at_the_end": {"broken": {"Y–O": 14, "Si–O": 2}, "made": {"Y–O": 17, "Si–O": 3}}, "lasting_change_in_the_film_eV": -0.17}}}, "doubts": ["Some of these results are doubtful; see the notes after them."], "notes_on_the_results": {"doubts": ["At the highest top in cell 1, in PBEsol, an electron lies in the film, away from the guest.", "In cell 1 the guest leaves the film damaged, so a lower way probably exists, which may be a collective one."]}, "run_times": ["further relaxations at one charge, in r²SCAN at the searches' cutoff, in our DFT code, 2 runs (111 atoms): 140 to 157 s each on one H100.", "a stretch of the search for hops, in r²SCAN at the searches' cutoff, in our DFT code, 7 runs (111 atoms): 977 to 4,254 s each on one H100.", "searches for saddles and their ends with a learned potential, and not DFT, 4 runs (111 atoms): 720 to 908 s each on one shared H100.", "saddles from proposed paths, in r²SCAN at the searches' cutoff, in our DFT code, 2 runs (111 atoms): 272 to 681 s each on one H100.", "bands that could complete a lower chain, in r²SCAN at the searches' cutoff, in our DFT code, 2 runs (111 atoms): 86 to 97 s each on one H100.", "single points in r²SCAN, with the search for lower states, in our DFT code, 8 runs (110 to 111 atoms): 240 to 1,168 s each on 8 vCPUs (AMD EPYC 9755).", "single points in r²SCAN, then r²SCAN+rVV10, then PBEsol, with the search for lower states, in our DFT code, 6 runs (111 atoms): 268 to 454 s each on 8 vCPUs (AMD EPYC 9755).", "single points in HSE06, then DD-PBE0, with the search for lower states, in our DFT code, 6 runs (111 atoms): 34 to 39 s each on one H100.", "relaxations of the film with the guest taken out, in r²SCAN at the searches' cutoff, in our DFT code, 2 runs (110 atoms): 456 to 501 s each on 4 vCPUs (AMD EPYC 9755)."]}